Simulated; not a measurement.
{"formula": "Cu3Sn", "space_group": "Fm-3m", "property": "surface energy and work function", "of": {"face": "(1 1 1)", "termination": "half a plane of Cu, with Cu at 0.88 Å and Sn at 1.76 Å beneath it as cut"}, "method": {"name": "r²SCAN on a slab", "program": "dft", "known_error": "In our r²SCAN tests, work functions were 0.2 eV too low on average and up to 0.7 (37 faces of 16 crystals), and five elements' mean surface energies within 21% of measurement; compounds' are untested."}, "notes": ["The surface stress is rough: in our test on one face of a metal, it went from 0.8 to 1.9 N/m with the mesh and the thickness.", "The cut leaves half of one plane on each side, and a face that ends in a whole plane can have very different values.", "The cut breaks 43.7 Cu–Cu (2.63 to 3.04 Å) and 31.2 Cu–Sn (2.63 to 3.04 Å) bonds per nm², for the two new faces together.", "The slab is bare and stoichiometric. A learned potential (PET-OMat) chose its cut and starting positions, from which r²SCAN relaxed it, with its middle held. A reconstruction may have been missed, and no other thickness was tried.", "The values leave out spin–orbit coupling.", "The remaining notes are on the crystal's structure and ground state.", "r²SCAN puts grey tin, the reference for Sn, about 0.1 eV per atom too far below white tin, the metal (against the real difference in Mehl et al., arXiv:2010.07168). So a metal's formation energy can be about 0.1 eV too high for each Sn atom, as our fit to measured intermetallics also finds, with a wide scatter. That changes its energy above the hull only where elemental Sn is a competing phase."], "caution": "Some of these results are doubtful; see the notes after them.", "structure": {"cell": {"a": 6.082}, "sites": [["Cu", "4a", 0, 0, 0], ["Cu", "8c", 0.25, 0.25, 0.25], ["Sn", "4b", 0.5, 0.5, 0.5]], "relaxed_in": "r²SCAN", "starting_structure": "a calculated one from the Materials Project", "slab": {"atoms": 32, "thickness_A": 14.0, "surface_cell": {"a": 4.3, "b": 7.45, "gamma": 90.0}}}, "values": {"surface_energy_J_per_m2": 0.99, "work_function_eV": 4.21, "tensile_surface_stress_averaged_over_directions_N_per_m": 1.3, "outer_atoms_move_out_from_slab_middle_A": {"Cu": -0.43}}, "ground_state": {"method": "r²SCAN", "program": "dft", "energy_above_hull_meV_per_atom": 89, "magnetic_order": "none"}, "notes_on_the_results": {"notes": ["Relaxing moves Sn atoms by up to 1.3 Å, so the values are of a face that has rearranged, and may no longer end as it was cut.", "Relaxed in a learned potential, the crystal itself gains a little by distorting, which may have lowered this surface energy by up to 0.06 J/m².", "Another cut of this face gives 1.11 J/m².", "The remaining notes are on the crystal's structure and ground state.", "Another structure of this formula, one from the Materials Project in space group P6_3/mmc, lies 62 meV per atom below the crystal."]}, "run_times": {"this_property": ["The learned potential PET-OMat, first guess at the structure, which DFT may not use (4 atoms): 8 s on 4 vCPUs (AMD EPYC).", "The learned potential PET-OMat, screening and relaxations of candidate slabs, 3 runs (at most 112 atoms): from 69 s (1 face) to 2.4 min (8 faces) on 16 vCPUs, summing to 4.9 min.", "r²SCAN relaxation in a fixed cell, 4 runs (cell with vacuum): from 27 s (28 atoms, 54 k-points, 3 steps) to 50 s (40 atoms, 45 k-points, 4 steps) on 16 vCPUs (AMD EPYC), summing to 2.6 min.", "r²SCAN single point, 6 runs: from 27 s (8 atoms, 2,002 k-points) to 57 s (40 atoms, 91 k-points, cell with vacuum) on 16 vCPUs (AMD EPYC), summing to 4.3 min.", "r²SCAN single point (4 atoms, 3,627 k-points): 50 s on 4 vCPUs (AMD EPYC).", "Together these used 3.2 vCPU-hours.", "These runs were for 4 cuts of its faces together."]}}